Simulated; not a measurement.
{"formula": "LiSbS", "space_group": "P2_1/m", "property": "band gap", "method": {"name": "HSE06, without phonons or spin–orbit coupling, but for the values that name the coupling", "program": "dft", "known_error": "In our tests HSE06 closed several narrow gaps, of up to 0.3 eV, and an optical one of 0.75 eV. A zero can also be false where the real crystal has a lower symmetry."}, "notes": ["The calculation keeps the crystal's symmetry, so it could miss a gap that needs orbitals or charges to order, or atoms to pair.", "The change that spin–orbit coupling makes to the gap is from HSE06 made self-consistent with it.", "A gap that the coupling opens usually lies between inverted bands.", "The remaining notes are on the crystal's structure and ground state.", "The ground state's two gaps alone don't show whether spin–orbit coupling has inverted the bands."], "caution": "The crystal's structure or ground state is in some doubt; see the notes after the results.", "structure": {"cell": {"a": 4.479, "b": 4.389, "c": 7.148, "beta": 90.78}, "sites": [["Li", "2e", 0.2489, 0.25, 0.0035], ["Sb", "2e", 0.7806, 0.25, 0.492], ["S", "2e", 0.7521, 0.25, 0.1515]], "relaxed_in": "r²SCAN", "starting_structure": "a calculated one from the Alexandria database"}, "values": {"band_gap_eV": 0.0, "band_gap_with_spin_orbit_eV": 0.22}, "ground_state": {"method": "r²SCAN", "program": "dft", "energy_above_hull_meV_per_atom": 22, "band_gap_eV": 0.0, "band_gap_with_spin_orbit_eV": 0.19, "magnetic_order": "none"}, "notes_on_the_results": {"notes": ["The bands touch, cross or nearly do, so any gap is under 0.05 eV.", "The band edges aren't followed once the gap has closed, so how far the bands overlap or have crossed is unknown.", "The remaining notes are on the crystal's structure and ground state.", "The ground state's bands, in r²SCAN, touch or overlap only slightly, and that functional can close a real gap."]}, "run_times": {"this_property": ["HSE06 single point with band energies, 2 runs (6 atoms, 96 k-points): 7 s (bands at 9 k-points) and 7 s (bands at 14 k-points) on 16 vCPUs (AMD EPYC).", "HSE06+SOC single point with band energies, 4 runs (6 atoms, 96 k-points): from 91 s to 3.3 min (both of those: bands at 9 k-points) on 16 vCPUs (Intel Xeon), summing to 9.2 min.", "Together these used 2.5 vCPU-hours."]}}